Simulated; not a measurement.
{"formula": "C15H9N3O2", "space_group": "P-1", "property": "band gap", "method": {"name": "HSE06, without phonons or spin–orbit coupling, but for the values that name the coupling", "program": "dft", "known_error": ""}, "notes": ["HSE06's band edges were sought on its k-mesh, at points where the ground state's bands lie at or near their edges, and where its own levels pointed to a narrower gap. So a place that symmetry doesn't fix is usually taken from those bands, and is only rough.", "Coordinates of k are in the reciprocal axes of the conventional cell."], "structure": {"cell": {"a": 6.906, "b": 8.405, "c": 10.475, "alpha": 97.11, "beta": 93.8, "gamma": 113.57}, "sites": [["C", "2i", 0.1037, 0.2534, 0.0858], ["C", "2i", 0.1777, 0.4785, 0.2784], ["C", "2i", 0.1762, 0.7114, 0.4456], ["C", "2i", 0.1908, 0.8796, 0.4836], ["C", "2i", 0.2026, 0.658, 0.3187], ["C", "2i", 0.2399, 0.3441, 0.8874], ["C", "2i", 0.2364, 0.998, 0.3952], ["C", "2i", 0.2435, 0.5677, 0.0637], ["C", "2i", 0.2495, 0.7765, 0.2297], ["C", "2i", 0.2731, 0.2932, 0.7616], ["C", "2i", 0.2682, 0.9481, 0.2704], ["C", "2i", 0.2765, 0.5185, 0.9321], ["C", "2i", 0.3387, 0.4171, 0.6802], ["C", "2i", 0.3452, 0.6429, 0.8486], ["C", "2i", 0.3758, 0.5923, 0.7239], ["H", "2i", 0.1059, 0.0893, 0.9284], ["H", "2i", 0.1385, 0.6181, 0.5123], ["H", "2i", 0.162, 0.9163, 0.581], ["H", "2i", 0.243, 0.1569, 0.7295], ["H", "2i", 0.2424, 0.1287, 0.4227], ["H", "2i", 0.3021, 0.0377, 0.2007], ["H", "2i", 0.3609, 0.3789, 0.5816], ["H", "2i", 0.3714, 0.7774, 0.8845], ["H", "2i", 0.4297, 0.6886, 0.6598], ["O", "2i", -0.0044, 0.1353, 0.1416], ["O", "2i", 0.1623, 0.3738, 0.3513], ["N", "2i", 0.1613, 0.2208, 0.9676], ["N", "2i", 0.1768, 0.434, 0.1409], ["N", "2i", 0.2772, 0.7295, 0.1046]], "relaxed_in": "r²SCAN+rVV10", "starting_structure": "a measured one from the Crystallography Open Database"}, "values": {"band_gap_eV": 3.33, "gap_type": "indirect", "valence_top_at": "near k = (0.22, 0.08, 0.01)", "conduction_bottom_at": "zone-boundary point k = (0.5, −0.5, 0.5)", "least_direct_gap_eV": 3.38, "least_direct_gap_at": "zone-boundary point k = (0.5, 0, 0)", "band_gap_with_spin_orbit_eV": 3.33}, "ground_state": {"method": "r²SCAN+rVV10", "program": "dft", "energy_above_hull_meV_per_atom": 196, "band_gap_eV": 2.7, "magnetic_order": "none"}, "notes_on_the_results": {"notes": ["Spin–orbit coupling doesn't change the gap in r²SCAN on this structure, and so is taken not to change HSE06's."]}, "run_times": {"this_property": ["HSE06 single point with band energies (58 atoms, 24 k-points, bands at 5 k-points): 45 s on 32 vCPUs (Intel Xeon).", "r²SCAN single point, 2 runs (58 atoms): 14 s (24 k-points) and 15 s (80 k-points) on 16 vCPUs.", "r²SCAN single point with band energies, 3 runs (58 atoms, 24 k-points): from 7 s (bands at 15 k-points) to 54 s (bands at 68 k-points) on 16 vCPUs, summing to 76 s.", "r²SCAN+SOC single point with band energies (58 atoms, 24 k-points, with a search for the band edges over many further k-points): 22 s on 16 vCPUs (AMD EPYC).", "Together these used 58 vCPU-minutes.", "Of these, the runs added for a study of the band edges with spin–orbit coupling (methods run: r²SCAN, r²SCAN+SOC) used 34 vCPU-minutes.", "A calculation may also rest on runs that weren't added for it."]}}